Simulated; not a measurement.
{"series": "Rh(CH2CHCHCH)(Cp)* (Cp is cyclopentadienyl, C5H5), on the clean faces of conductors", "what_changes": "the face", "about": "These values are gathered from the members' own records, and the series may have further members that aren't given here. A pair of members is compared in the methods that have both. The methods disagree on it if two put it in opposite orders, each by more than any stated margin, and it's otherwise too close to tell if one is within that margin. Signs are counted likewise. A percentage is null where the mean size is within the margin. Agreement between methods doesn't show that they're right.", "quantities": [{"quantity": "the energy of Rh(solid) + 9 CH4(g) → Rh(CH2CHCHCH)(Cp)* + 13 H2(g), in eV", "methods_and_checks": ["Plane-wave PAW DFT. rev-vdW-DF2 made the structures and vibrations, from starts that learned potentials proposed, and r²SCAN+rVV10, optB88-vdW and RPBE are single points on those structures. optB88-vdW is close kin to rev-vdW-DF2, so their agreement shows little, and RPBE has no dispersion, so it binds large fragments too weakly. A star marks what is adsorbed. Each fragment is alone in its cell on a clean face, where a film that grows is crowded and rough. Energies are electronic, with no zero-point energy unless they say so. Against 9 binding energies of H, O and small molecules on Ru, Rh and Ir, derived from measurements, the mean absolute error was 0.33 eV (29% of the mean size) in rev-vdW-DF2, 0.49 (43%) in r²SCAN+rVV10, 0.33 (29%) in optB88-vdW and 0.29 (25%) in RPBE. In rev-vdW-DF2, all of them were too strong. RPBE's error is mostly that of NH₃ and two alkanes, which it binds too weakly or not at all. In rev-vdW-DF2, 7 differences between them of over 0.2 eV (0.61 on average) were 25% off, and 100% had the right sign. So rev-vdW-DF2 missed our pass mark (0.2 eV and 25%, with differences under 50% off and 85% right in sign). Trends between faces are barely tested. No measured case had a halogen, a precursor or a large ligand, or was on Mo or a compound. In all 26 whole reactions that were checked against tabulated enthalpies (of metal halides, carbonyls and RuO₄), all four methods put the way from the gaseous precursor to the film too far uphill, by a mean 1.6 to 1.9 eV a molecule (47% to 57% of the mean size). Their spread doesn't show this error, and how it's shared among the steps is unknown."], "members": [{"member": "Rh(100)", "note": "It has a ring that lies on the slab, and holds its Rh by only one carbon, so it's well on the way to splitting.", "rev-vdW-DF2": 7.08, "r²SCAN+rVV10": 7.73, "optB88-vdW": 7.24, "RPBE": 10.73}, {"member": "Rh(111)", "rev-vdW-DF2": 7.92, "r²SCAN+rVV10": 8.74, "optB88-vdW": 7.94, "RPBE": 10.87}], "agreement": {"margin": 0.05, "all methods but RPBE": {"on_each_member's_sign": {"agree": 2, "disagree": 0}, "on_each_pair's_order": {"agree": 1, "disagree": 0}}, "all methods": {"on_each_member's_sign": {"agree": 2, "disagree": 0}, "on_each_pair's_order": {"agree": 1, "disagree": 0}}, "r²SCAN+rVV10 against rev-vdW-DF2": {"on_each_member's_sign": {"agree": 2, "disagree": 0}, "on_each_pair's_order": {"agree": 1, "disagree": 0}, "mean_difference": 0.735, "mean_absolute_difference_as_percent_of_the_mean_size": 9.8, "mean_absolute_difference_in_changes_between_members_as_percent_of_their_mean_size": 20.2}, "optB88-vdW against rev-vdW-DF2": {"on_each_member's_sign": {"agree": 2, "disagree": 0}, "on_each_pair's_order": {"agree": 1, "disagree": 0}, "mean_difference": 0.09, "mean_absolute_difference_as_percent_of_the_mean_size": 1.2, "mean_absolute_difference_in_changes_between_members_as_percent_of_their_mean_size": 16.7}, "RPBE against rev-vdW-DF2": {"on_each_member's_sign": {"agree": 2, "disagree": 0}, "on_each_pair's_order": {"agree": 1, "disagree": 0}, "mean_difference": 3.3, "mean_absolute_difference_as_percent_of_the_mean_size": 44.0, "mean_absolute_difference_in_changes_between_members_as_percent_of_their_mean_size": 83.3}}}]}